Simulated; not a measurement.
{"what": "The least recoil energy that knocks SiH off a surface, as in sputtering and in the ion step of plasma atomic layer etching", "surface": "Si₀.₅Ge₀.₅(100)-(2×1), with one H on each dimer atom", "kick": "It's given to the group SiH, led by its Si, along the outward normal.", "series": "Other records change the material, its ending, the modifier, its coverage, the kicked atoms or the angle.", "method": "Born–Oppenheimer molecular dynamics in plane-wave PAW DFT, with r²SCAN in VASP, a cutoff of 400 eV and no dipole correction. It has a shifted 2×2 mesh, Gaussian smearing of 0.08 eV, whose free energy it follows, and the PAW files Ge, H and Si.", "search": "The kicked atoms are given one common velocity, and the rest start still, at 0 K. Velocity Verlet moves them on VASP's forces, with no thermostat and a time step that keeps each move under about 0.1 Å. As bonds stretch, the electrons are solved again from spin-polarised starts, and a lower state is taken. A trial near the threshold then goes back to about where that state became the lower. The energy that it still gains is added to the outward motion of the kicked atoms and their ligands. A trial ends once the leading atom has turned back, or has come clear, with whatever it carries, by 2.5 Å more than the covalent radii's sum and at least 4 Å, or by 0.8 Å less once it's over the whole slab and pulled by under 0.2 eV/Å. One that does neither in 1.6 ps or 700 steps, or that nears the slab's next image, counts as not leaving. One that is clear counts as leaving if it has energy to spare. That is its kinetic energy along the normal, less the binding that remains and the numerical drift of the total energy, of which a hot molecule, or one with atoms that weren't kicked, is charged only its rise's share. The binding comes from the slab and the fragment calculated apart, each neutral and as it stands. Kicks are tried until one that takes it off and one that doesn't lie within 6%. That assumes that a stronger kick never does less, which can fail where the atom runs into others or can take them with it. Where that seemed likely, a weaker kick was tried too.", "limits": "This is one site and one direction, and counts only the first flight. What leaves is taken to be neutral, and the electrons stay in their lowest state that was found. Their total spin is free to change, which a real flight may be too quick for, and would then cost more. There are no vibrations, which would spread the threshold, and no spin–orbit coupling, which would lower it for a heavy open-shell atom. It isn't the ion energy at which sputtering begins, since an ion passes on only part of its energy, and that has to be turned outwards.", "check_against_measurements": "Three thresholds in r²SCAN were checked against electron-beam damage. A threshold's largest part is the energy to free an atom, which was checked by 24 elements' cohesive energies, without zero-point or spin–orbit terms. In r²SCAN those are a mean of 0.36 eV (6%) off, and the differences between elements 0.51 eV (25%), of which 94% have the right sign. The three thresholds meet the marks that were set beforehand, and those differences miss theirs, of 20%. Neither check has a surface of this sort, so it's unchecked.", "slab": "Ge₂₈H₂₄Si₂₈, over 122 Å². The slab was cut from the bulk crystal, with 7 atomic layers and an H-capped back. The lowest 2 layers and their H are held. The alloy is one random arrangement, with each layer half Ge and every dimer Si–Ge, whereas Ge gathers at a real face. Its lattice is r²SCAN+rVV10's, from our DFT code. Its free atoms were relaxed in r²SCAN in VASP, to a largest force of 0.03 eV/Å.", "threshold_in_r²SCAN": {"eV": 9.28, "between_eV": [9.27, 9.431], "found": "where the spare energy vanishes, by interpolation", "the_Si_leaves_just_above_it_as": "SiH", "ratio_to_the_frozen_removal_energy": 1.34, "note": "After a kick of 9.27 eV, SiH comes clear, but too slowly along the normal to get away. It then still has 0.7 eV of sideways motion, and wasn't followed further, so it might bounce off, and a kick under this threshold remove it in the end."}, "the_kicked_atoms": {"about": "In r²SCAN, before the kick. Bonds are judged by distance, up to 1.25 times the covalent radii's sum, but none is counted between a compound's cations, and only one for an H on a non-metal. Bader's charges scatter by about 0.1 e between like atoms, and divide a bond between the host's own atoms unreliably.", "kicked_mass_Da": 29.1, "depth_of_the_Si_under_the_highest_atom_Å": 1.54, "bonds_to_the_rest_Å": {"Si–Si": [2.35, 2.36], "Si–Ge": [2.46]}, "bonds_within_the_group_Å": {"Si–H": [1.49]}, "Bader_charges_e": {"the_kicked_Si": 0.66, "the_whole_group": 0.05, "mean_of_the_atoms_that_hold_it": {"Ge": 0.09, "Si": 0.22}}, "the_slab's_gap_on_these_k_points_eV": 1.71}, "frozen_removal_energy": {"about": "The energy to take the kicked atoms far away with every atom frozen, theirs and the slab's, as single points on the r²SCAN structure. The slab and the free atoms are each neutral, and each the lowest that a few starting spins led to. The other methods start from r²SCAN's electronic states, and only rVV10 has long-range dispersion. Nothing relaxes, so it's more than a desorption energy.", "eV": {"r²SCAN": 6.94, "r²SCAN+rVV10": 7.1, "PBEsol": 6.97, "RPBE": 6.19, "HSE06": 7.02}, "the_methods": "agree that it costs energy", "spread_eV": 0.91, "spread_%_of_r²SCAN's": 13.2, "moments_in_r²SCAN_μB": {"free SiH": 1, "the slab that is left": 1.0}}, "trials_in_r²SCAN": [{"kick_eV": 8.877, "outcome": "the Si turned back", "after_fs": 159, "steps_calculated": 145, "highest_rise_of_the_group's_centre_Å": 3.74, "gained_by_changes_of_spin_state_eV": 0.08, "drift_of_the_total_energy_%_of_the_kick": -0.8}, {"kick_eV": 9.27, "outcome": "SiH comes clear, but would fall back", "after_fs": 235, "steps_calculated": 183, "highest_rise_of_the_group's_centre_Å": 5.19, "kinetic_energy_along_the_normal_eV": 0.0, "binding_that_remains_eV": 0.12, "spare_eV": -0.06, "gained_by_changes_of_spin_state_eV": 0.06, "drift_of_the_total_energy_%_of_the_kick": -1.9}, {"kick_eV": 9.431, "outcome": "SiH leaves", "after_fs": 133, "steps_calculated": 99, "highest_rise_of_the_group's_centre_Å": 4.95, "kinetic_energy_along_the_normal_eV": 0.81, "binding_that_remains_eV": 0.13, "spare_eV": 0.69, "gained_by_changes_of_spin_state_eV": 0.29, "drift_of_the_total_energy_%_of_the_kick": -0.1}, {"kick_eV": 10.02, "outcome": "SiH leaves", "after_fs": 99, "steps_calculated": 77, "highest_rise_of_the_group's_centre_Å": 4.55, "kinetic_energy_along_the_normal_eV": 1.8, "binding_that_remains_eV": 0.07, "spare_eV": 1.74, "gained_by_changes_of_spin_state_eV": 0.16, "drift_of_the_total_energy_%_of_the_kick": 0.0}], "tests_of_the_method": {"The frozen removal energy in r²SCAN on a Γ-centred 3×3 mesh": {"eV": 6.94, "difference_eV": 0.0, "difference_%": 0.0}, "The whole search in PBEsol, on the slab relaxed in it at the same lattice": {"eV": 9.27, "difference_eV": -0.02, "difference_%": -0.2, "between_eV": [9.019, 9.515], "note": "The kicks that were tried don't resolve this difference."}, "The whole search in RPBE, on the slab relaxed in it at the same lattice": {"eV": 8.01, "difference_eV": -1.27, "difference_%": -13.7, "between_eV": [7.798, 8.227]}}, "structure": {"about": "In Å, with atoms counted from 0.", "cell": [[11.067, 0.0, 0.0], [0.0, 11.067, 0.0], [0.0, 0.0, 24.6]], "symbols": ["Si", "Si", "Ge", "Si", "Ge", "Si", "Ge", "Ge", "Ge", "Si", "Ge", "Si", "Si", "Si", "Ge", "Ge", "Si", "Ge", "Ge", "Si", "Ge", "Si", "Si", "Ge", "Si", "Ge", "Si", "Ge", "Si", "Ge", "Ge", "Si", "Ge", "Si", "Si", "Ge", "Si", "Ge", "Ge", "Si", "Ge", "Si", "Si", "Ge", "Ge", "Ge", "Si", "Si", "Si", "Ge", "Si", "Ge", "Si", "Ge", "Si", "Ge", "H", "H", "H", "H", "H", "H", "H", "H", "H", "H", "H", "H", "H", "H", "H", "H", "H", "H", "H", "H", "H", "H", "H", "H"], "positions": [[8.3, 5.533, 2.959], [0.0, 8.3, 2.959], [8.3, 0.0, 2.959], [0.0, 2.767, 2.959], [2.767, 5.533, 2.959], [5.533, 8.3, 2.959], [2.767, 0.0, 2.959], [5.533, 2.767, 2.959], [9.683, 4.15, 4.343], [1.383, 6.917, 4.343], [9.683, 9.683, 4.343], [1.383, 1.383, 4.343], [4.15, 4.15, 4.343], [6.917, 6.917, 4.343], [4.15, 9.683, 4.343], [6.917, 1.383, 4.343], [0.055, 5.512, 5.702], [2.754, 8.278, 5.742], [11.064, 0.047, 5.761], [2.722, 2.809, 5.672], [5.534, 5.534, 5.721], [8.256, 8.3, 5.685], [5.55, 11.046, 5.715], [8.334, 2.74, 5.787], [1.366, 4.125, 7.134], [4.163, 6.92, 7.224], [1.399, 9.705, 7.058], [4.115, 1.384, 6.985], [6.936, 4.166, 7.061], [9.664, 6.899, 6.986], [6.907, 9.665, 7.171], [9.717, 1.401, 7.233], [2.729, 5.491, 8.616], [5.537, 8.306, 8.647], [2.767, 11.056, 8.361], [5.536, 2.775, 8.365], [8.276, 5.544, 8.36], [11.053, 8.326, 8.363], [8.342, 11.059, 8.639], [0.038, 2.762, 8.582], [4.227, 4.078, 9.95], [6.988, 6.837, 9.846], [4.083, 9.777, 9.839], [6.827, 1.436, 9.937], [9.633, 4.238, 9.854], [1.286, 6.985, 9.929], [9.784, 9.611, 9.916], [1.457, 1.285, 9.824], [6.066, 5.081, 11.116], [8.8, 7.782, 11.122], [4.993, 0.453, 11.114], [7.776, 3.325, 11.162], [10.526, 6.05, 11.139], [2.265, 8.878, 11.125], [0.508, 10.594, 11.073], [3.258, 2.177, 11.147], [7.483, 4.721, 2.046], [9.133, 6.326, 2.044], [0.831, 9.102, 2.049], [10.237, 7.505, 2.044], [7.467, 10.225, 2.018], [9.121, 0.841, 2.006], [10.257, 1.954, 2.036], [0.807, 3.582, 2.037], [3.584, 6.371, 2.0], [1.93, 4.685, 2.029], [6.342, 9.119, 2.042], [4.724, 7.488, 2.036], [1.928, 10.234, 2.017], [3.598, 0.842, 2.015], [6.372, 3.599, 2.017], [4.704, 1.916, 2.021], [5.721, 5.489, 12.507], [8.372, 8.155, 12.558], [5.344, 0.043, 12.503], [8.187, 2.981, 12.611], [10.865, 5.653, 12.534], [2.665, 8.533, 12.577], [0.165, 11.002, 12.465], [2.829, 2.523, 12.589]], "held_atoms": [0, 1, 2, 3, 4, 5, 6, 7, 8, 9, 10, 11, 12, 13, 14, 15, 56, 57, 58, 59, 60, 61, 62, 63, 64, 65, 66, 67, 68, 69, 70, 71], "kicked_atoms": [54, 78], "direction_of_the_kick": [0, 0, 1], "moves_of_over_0.2_Å_by_the_end_of_the_trial_at_9.431_eV": {"Si 34": [-0.11, -0.12, 0.18], "Si 42": [-0.18, -0.05, 0.25], "Ge 45": [0.04, 0.16, 0.21], "Si 46": [0.2, 0.32, 0.22], "Si 47": [-0.31, -0.2, 0.12], "Ge 49": [0.13, 0.17, 0.07], "Ge 53": [0.22, -0.32, 0.63], "Si 54": [1.03, -1.07, 4.99], "Ge 55": [-0.17, -0.11, 0.09], "H 77": [0.84, -0.9, -0.09], "H 78": [0.79, -0.03, 3.82]}}, "run_times": ["r²SCAN relaxation in VASP (80 atoms): 371 s on 32 vCPUs (AMD EPYC).", "single point in VASP (r²SCAN), 7 runs (78 to 80 atoms): 66 to 965 s each on 32 vCPUs (AMD EPYC).", "single points of a free atom or molecule in VASP, in several spin states (r²SCAN), 4 runs (2 atoms): 25 to 52 s each on 16 vCPUs (AMD EPYC, Intel Xeon).", "a leg of a r²SCAN trajectory in VASP, 16 runs (80 atoms): 384 to 4,886 s each on 32 vCPUs (AMD EPYC, Intel Xeon).", "PBEsol relaxation in VASP (80 atoms): 144 s on 32 vCPUs (Intel Xeon).", "a leg of a PBEsol trajectory in VASP, 4 runs (80 atoms): 1,414 to 4,644 s each on 32 vCPUs (AMD EPYC, Intel Xeon).", "single point in VASP (PBEsol) (78 atoms): 156 s on 32 vCPUs (AMD EPYC).", "single points of a free atom or molecule in VASP, in several spin states (PBEsol) (2 atoms): 37 s on 16 vCPUs (Intel Xeon).", "RPBE relaxation in VASP (80 atoms): 257 s on 32 vCPUs (AMD EPYC).", "a leg of a RPBE trajectory in VASP, 7 runs (80 atoms): 333 to 4,931 s each on 32 vCPUs (AMD EPYC).", "single point in VASP (RPBE), 3 runs (78 atoms): 127 to 313 s each on 32 vCPUs (AMD EPYC).", "single points of a free atom or molecule in VASP, in several spin states (RPBE), 3 runs (2 atoms): 29 to 40 s each on 16 vCPUs (AMD EPYC, Intel Xeon).", "single points in VASP (r²SCAN, r²SCAN+rVV10, PBEsol, RPBE), 2 runs (78 to 80 atoms): 171 to 437 s each on 32 vCPUs (AMD EPYC).", "single points of a free atom or molecule in VASP, in several spin states (r²SCAN, r²SCAN+rVV10, PBEsol, RPBE) (2 atoms): 48 s on 16 vCPUs (AMD EPYC).", "r²SCAN single point in VASP, with Bader's charges by critic2 (80 atoms): 160 s on 32 vCPUs (AMD EPYC).", "single points in VASP (r²SCAN, HSE06), 2 runs (78 to 80 atoms): 586 to 1,102 s each on 32 vCPUs (AMD EPYC).", "single points of a free atom or molecule in VASP, in several spin states (r²SCAN, HSE06) (2 atoms): 63 s on 16 vCPUs (AMD EPYC)."]}